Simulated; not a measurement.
{"material": "amorphous Sn₇₀Al₃₀ oxide", "family": "amorphous oxide semiconductors", "design": {"base": "Sn", "second": "Al", "second_percent": 30, "third": null, "third_percent": 0, "fourth": null, "fourth_percent": 0}, "nominal_atomic_percent": {"Al": 10.53, "O": 64.91, "Sn": 24.56}, "method": "The learned potential PET-MAD-S 1.6 cooled 6 melts of about 98 atoms (starting temperature 3400 to 3800 K) at 76 to 84 K/ps, with its pressure corrected to DFT's, to 45% of their starting temperature, and then to 300 K in a few ps. r²SCAN+rVV10 then relaxed each glass's atoms and volume at 0 K. Springs kept the hot anions from pairing. So fast a quench leaves more disorder than a real glass has, and the composition may really crystallise or unmix. VASP then calculated the cells in r²SCAN+rVV10 at one k-point, without spin. A cell counts as relaxed if no force is over 0.15 eV/Å. A learned potential proposes how the ions follow a strain or a field, and directions in which it slides are pinned. That can leave one cell's modulus a fifth too high. The moduli are Voigt's averages, an upper bound. Neighbours are counted within 1.32 times the cation's usual distance to its three nearest anions, and their means are over the cations. The mean bond length averages each kind of bond's median. The formation energy is from the elements' crystals and molecules, whose runs had their own cutoff and k-meshes, with no correction. The electrons' responses are plain r²SCAN's. ε∞ is from our DFT code, by perturbation theory on a 3×3×3 mesh, with the cells as VASP had relaxed them. The ions' part of κ is VASP's, with Born charges from a finite field at one k-point. The spectrum is VASP's, of independent electrons on a 3×3×3 mesh, with the empty bands raised by HSE06's shift. Tauc's line is fitted where α is 30,000 to 200,000 per cm, and no gap is given where it ends well below the cells' lowest transitions. The index is at 633 nm, from our DFT code's ε∞, with that spectrum's dispersion.", "check_against_measurements": {"summary": "Against measurements on dense films and bulk glasses of oxides and oxynitrides, this method's mean error, and its root-mean-square error in a change, were: density 1% low and 5% (45 cases); Young's modulus 18% low and 21% (29 cases); index 1% high and 3% (34 cases); dielectric constant κ 3% low and 37% (76 cases); Tauc gap 13% low and 23% (31 cases, and 1 with no value). Over amorphous materials of all sorts, they were 1% high and 2% for 50 bond lengths, and 1% high and 13% for 53 coordination numbers. No formation energy or thermal conductivity was compared. Those cases had ε∞ from VASP's finite field at one k-point, so the index and κ with our DFT code's ε∞ haven't been compared with measurements.", "properties": {"density": {"bar": "met", "least_change_taken_as_resolved": "12%"}, "Young's modulus": {"bar": "missed, with an error in a change of 21% (23% among films), against a bar of 11% and 64% for predicting no change", "least_change_taken_as_resolved": "26%"}, "refractive index": {"bar": "missed, with an error in a change of 4.1% among films, against a bar of 3.5% and 19% for predicting no change", "least_change_taken_as_resolved": "7%"}, "dielectric constant κ": {"bar": "missed, with an error in a change of 37% (45% among films), against a bar of 15% and 90% for predicting no change", "least_change_taken_as_resolved": "57%"}, "mean bond length": {"bar": "missed, with an error in a change of 2.7% among films, against a bar of 2% and 22% for predicting no change", "least_change_taken_as_resolved": "4%"}, "mean coordination number": {"bar": "missed, with an error in a change of 13% (15% among films), against a bar of 10% and 69% for predicting no change", "least_change_taken_as_resolved": "17%"}}}, "density_g_per_cm3": {"mean": 5.814, "standard_error": 0.055, "cells": 6}, "youngs_modulus_gpa": {"mean": 149.116, "standard_error": 7.875, "cells": 6}, "refractive_index": {"mean": 2.014, "standard_error": 0.005, "cells": 4}, "static_dielectric_constant": {"mean": 12.912, "standard_error": 0.177, "cells": 4}, "tauc_gap_ev": {"mean": 2.815, "standard_error": 0.06, "cells": 4}, "mean_coordination": {"mean": 5.599, "standard_error": 0.042, "cells": 6}, "mean_bond_length_angstrom": {"mean": 2.01, "standard_error": 0.004, "cells": 6}, "formation_energy_ev_per_atom": {"mean": -2.119, "standard_error": 0.012, "cells": 6}, "reuss_lower_bound_on_youngs_modulus_gpa": 138.978, "neighbours": {"Al": {"O": {"number": 4.855, "median_distance_angstrom": 1.836}}, "O": {"Al": {"number": 0.786, "median_distance_angstrom": 1.836}, "Sn": {"number": 2.24, "median_distance_angstrom": 2.071}}, "Sn": {"O": {"number": 5.917, "median_distance_angstrom": 2.071}}}, "spectrum": {"note": "Near and below the gap it includes the defect states that so fast a quench leaves.", "photon_energy_ev": [1.8, 2.3, 2.8, 3.3, 3.8, 4.3, 4.8, 5.3, 5.8], "epsilon_2": [0.0, 0.002, 0.028, 0.141, 0.351, 0.682, 0.984, 1.264, 1.509]}, "notes_on_the_results": {"remarks": ["HSE06's highest filled and lowest empty levels at Γ, which may be a defect's, lie 2.57, 2.79, 2.32, 2.51 eV apart in the cells. It puts the six levels on each side of the gap 1.15 eV further apart, on average, than r²SCAN does.", "Tauc's line is fitted to the cells' mean r²SCAN spectrum of independent electrons, raised by that much, where α is 30,000 to 200,000 cm⁻¹. α first reaches 10,000 cm⁻¹ at 3.30 eV and 100,000 cm⁻¹ at 4.70 eV.", "The cells' own indices are 2.006, 2.007, 2.027, 2.015, and those cells' mean density is 5.789 g/cm³."]}, "run_times": ["r²SCAN response to a field in our DFT code, 4 runs (97 atoms): 23 to 29 s each on one H100."]}